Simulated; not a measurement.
{"title": "Further dissociation, on bare Mo(110): first CoCp(CO)₂ dissociates at its bond to CO; and in this step the fragment gives CO to the face", "sort": "further dissociation", "process": "Steps of this sort occur in chemical vapour and atomic layer deposition. These molecules and this surface are one of many combinations that were calculated for comparison, and need not be a working process.", "equation": "Co(C₅H₅)(CO)* → Co(C₅H₅)* + CO*", "notation": "A star marks what is bound to the surface. Cp is cyclopentadienyl and CO is carbonyl.", "surface": "bare Mo(110), carrying the product of CoCp(CO)₂ → Co(C₅H₅)(CO)* + CO*. Its Co atom is bonded to three Mo of the face's own", "molecules": ["CoCp(CO)₂, dicarbonyl(cyclopentadienyl)cobalt"], "series": [{"series": "on several surfaces: first CoCp(CO)₂ dissociates at its bond to CO; and in this step the fragment gives CO to the face", "what_changes": "the surface", "here": "bare Mo(110)"}, {"series": "on bare Mo(110): CoCp(CO)₂ loses one CO after another, the first as it arrives from the gas", "what_changes": "the number of ligands already lost", "here": 1}], "method": {"slab": "The slab was cut from the bulk crystal, with 4 atomic layers. The lowest 2 are held at the bulk's places. The cell has r²SCAN+rVV10's own lattice constants. For this record DFT relaxed all but the 32 held atoms of the slab's 79 (CoMo₆₄C₇H₅O₂), in a periodic cell of 10.89 by 10.89 Å at 109° (1.12 nm²) that is 22.5 Å high.", "dft": "Plane-wave PAW DFT in our DFT code, with a cutoff of 540 eV (around which the plane waves fade out), a 3×3 mesh of k-points centred on Γ, Gaussian smearing of 0.2 eV and a dipole correction. Structures were converged on r²SCAN+rVV10's own forces, to 0.03 eV/Å unless a doubt says otherwise, by our optimiser, in which a learned potential only chooses the next point. Each energy is then a single point with a search for lower electronic states, magnetic ones included. The values in rev-vdW-DF2 and RPBE are such single points on r²SCAN+rVV10's structures, and not those methods' own minima or saddles. RPBE has no dispersion term, so can put a state that dispersion binds, as it does a large adsorbed molecule, far too high. The values on a finer k-mesh are single points on the same structures. VASP 6.6.1 repeated r²SCAN+rVV10's single points, with its own PAW datasets and a cutoff of 600 eV.", "search": "Paths were searched with the potential PET-MAD (PET-MAD-S 1.6, learned from r²SCAN without spin), with D3(BJ) added. From 3 choices of reacting atoms it relaxed 208 poses with the bonds half made, tried to climb from 20 of them to saddles, and drove the bonds from 20 other starts, and found 21 paths, repeats included. The choices were of these sorts: towards a Mo atom bonded to one C, one Co and ten Mo; towards a Mo atom bonded to one C, ten Mo and one O. A second learned potential made 131 further searches for saddles. The path that is given began as the second potential's proposal. 8 of the lowest paths were then tried in DFT. The record gives one that runs downhill from the gas if there is one, and otherwise the lowest, preferring those without side reactions. Each saddle has a negative curvature in DFT, and was followed down on both sides. A lower path, or another reaction altogether, may exist.", "zero_point_terms": "They are harmonic, from the vibrations of 6 atoms at and around the reacting bonds, with all the others held. Each is for r²SCAN+rVV10's own states, and needn't suit a method whose value is between others.", "warnings": "The optimiser's points go through the program's interface for dynamics, which can warn of a trajectory's energy whenever the search jumps to an unrelated structure. A real change of electronic state at a given structure shows against its single point, and is then listed as a doubt."}, "known_errors": ["This sort of step hasn't been checked against measurements. Where 17 of our saddles' energies from the gas were set against experiments, mostly for small molecules on silicon and metals, r²SCAN+rVV10 was off by 0.38 eV on average (70% of their mean size), and too low in 16. On the same structures the error was 0.30 eV (55%) in rev-vdW-DF2, 0.28 eV (51%) in RPBE.", "In 97 random steps of this kind, searched with one potential, a second search with twice the tries found a path more than 0.1 eV lower, or one with no barrier, in 16, where barriers averaged 0.9 eV. Three slower ones hadn't ended, and neither search can find a mechanism that wasn't among its routes.", "On our structures, mostly of non-metals, VASP's single points repeated 133 of r²SCAN+rVV10's barriers to 0.008 eV on average (1% of their mean size), and 159 reaction energies to 0.012 eV (1%). A finer k-mesh moved such values by under 0.01 eV on average (under 1%), and by 0.17 eV at most.", "Energies are electronic ones, extrapolated to no smearing, with no zero-point, thermal or entropy terms and no spin–orbit coupling. They hold for this slab and coverage, and the slab's size wasn't varied for this case."], "doubts": ["Some of these results are doubtful; see the notes after them."], "reacting_bonds": {"site_and_mechanism": "towards a Mo atom bonded to one C, ten Mo and one O", "bonds_to_break": ["Co65–C78"]}, "outcome": "One saddle was found on the path.", "values": [{"quantity": "barrier", "definition": "The energy of the saddle less that of the surface before the step.", "eV": {"r²SCAN+rVV10": 0.3, "rev-vdW-DF2": 0.29, "RPBE": 0.18, "r²SCAN+rVV10 on a finer k-mesh": 0.3, "r²SCAN+rVV10 in VASP": 0.3}, "agreement": "The slab's 2 methods with dispersion span 0.01 eV, or 3% of r²SCAN+rVV10's value.", "zero_point_term_to_add_eV": {"r²SCAN+rVV10": -0.01}}, {"quantity": "reverse barrier", "definition": "The energy of the saddle less that of the path's end.", "eV": {"r²SCAN+rVV10": 0.05, "rev-vdW-DF2": 0.07, "RPBE": 0.08, "r²SCAN+rVV10 on a finer k-mesh": 0.06, "r²SCAN+rVV10 in VASP": 0.05}, "agreement": "The slab's 2 methods with dispersion span 0.02 eV.", "zero_point_term_to_add_eV": {"r²SCAN+rVV10": -0.01}}, {"quantity": "reaction energy", "definition": "The energy of the path's end less that of the surface before the step. It's negative where the step releases energy. The product is the minimum in which this path ends, and may not be the lowest.", "eV": {"r²SCAN+rVV10": 0.24, "rev-vdW-DF2": 0.22, "RPBE": 0.1, "r²SCAN+rVV10 on a finer k-mesh": 0.24, "r²SCAN+rVV10 in VASP": 0.25}, "agreement": "The slab's 2 methods with dispersion agree on the sign, and span 0.02 eV, or 8% of r²SCAN+rVV10's value. RPBE, without dispersion, has the same sign as r²SCAN+rVV10.", "zero_point_term_to_add_eV": {"r²SCAN+rVV10": -0.01}}, {"quantity": "reaction energy to the lowest product found", "definition": "The same equation's energy, to the lowest product of a separate search over sites and conformers, which a learned potential proposed and DFT relaxed. No path to that product was calculated. This case's series take this value. Its route or site, before it relaxed: towards a Mo atom bonded to one C, one Co and ten Mo. In it C78 is bonded to O79, Mo53, Mo49 and Mo52.", "eV": {"r²SCAN+rVV10": 0.17, "rev-vdW-DF2": 0.18, "RPBE": 0.12, "r²SCAN+rVV10 on a finer k-mesh": 0.16, "r²SCAN+rVV10 in VASP": 0.17}, "agreement": "The slab's 2 methods with dispersion agree on the sign, and span 0.01 eV, or 6% of r²SCAN+rVV10's value. RPBE, without dispersion, has the same sign as r²SCAN+rVV10."}], "rate_constants": {"about": "log₁₀ of rates in s⁻¹ over one saddle at one site, by harmonic transition-state theory. Each takes its method's energies, and r²SCAN+rVV10's quantum vibrations of the atoms that the zero-point terms cover, with those under 50 cm⁻¹ raised to that. The spread is that of the methods with dispersion. It isn't the whole error, since tunnelling, other paths, anharmonic motion and the other atoms' entropy are left out. None is given where a barrier is too low for the theory, or from a molecule that the method binds by under 3kT. They haven't been checked against measurements, and aren't rates of growth or etching.", "tables": [{"of": "From the surface before the step over the saddle.", "rates": [{"celsius": 100, "log10_per_second": {"r²SCAN+rVV10": 9.1, "rev-vdW-DF2": 9.3, "RPBE": 10.8}, "spread_in_decades": 0.2}, {"celsius": 200, "log10_per_second": {"r²SCAN+rVV10": 10.0, "rev-vdW-DF2": 10.1, "RPBE": 11.3}, "spread_in_decades": 0.1}, {"celsius": 300, "log10_per_second": {"r²SCAN+rVV10": 10.6, "rev-vdW-DF2": 10.7, "RPBE": 11.6}, "spread_in_decades": 0.1}, {"celsius": 400, "log10_per_second": {"r²SCAN+rVV10": 11.0, "rev-vdW-DF2": 11.1, "RPBE": 11.9}, "spread_in_decades": 0.1}]}, {"of": "Backwards from the path's end over the saddle.", "rates": [{"celsius": 100, "log10_per_second": {"r²SCAN+rVV10": 11.6, "rev-vdW-DF2": 11.5, "RPBE": 11.3}, "spread_in_decades": 0.1}, {"celsius": 200, "log10_per_second": {"r²SCAN+rVV10": 11.8, "rev-vdW-DF2": 11.6, "RPBE": 11.5}, "spread_in_decades": 0.2}, {"celsius": 300, "log10_per_second": {"r²SCAN+rVV10": 11.9, "rev-vdW-DF2": 11.8, "RPBE": 11.6}, "spread_in_decades": 0.1}, {"celsius": 400, "log10_per_second": {"r²SCAN+rVV10": 11.9, "rev-vdW-DF2": 11.9, "RPBE": 11.7}, "spread_in_decades": 0.0}]}]}, "notes": ["rev-vdW-DF2's values are less sure, since the program warned of the surface before the step (density in vacuum).", "RPBE's values are less sure, since the program warned of the surface before the step (density in vacuum)."], "states": {"about": "All of these are r²SCAN+rVV10's, unless a key names another method. An atom's number is its place in the cell, and a bonded neighbour is any atom within about 1.3 times the sum of the covalent radii, which at a saddle can be a mere contact. Energies count from the surface before the step, with any arriving gas far away. An imaginary wavenumber is from DFT's curvature along a direction that the optimiser's model gave, so its size is a lower limit. Stiff vibrations are the harmonic ones above 1300 cm⁻¹, of the atoms around the reacting bonds alone. A d band's centre is taken from 10 eV below the Fermi level to 5 eV above. The dipole is the whole cell's, and is positive where its positive end is on top.", "in_order": [{"state": "the surface before the step", "is": "a minimum", "energy_eV": 0.0, "lengths_Å": {"Co65–C78": 1.9}, "bonded_neighbours_Å": {"Co65": "C78 1.90, C68 2.07, C67 2.07, C69 2.07, C66 2.08, C70 2.09, Mo56 2.43, Mo51 2.62, Mo52 2.70", "C78": "O79 1.35, Co65 1.90, Mo52 2.07, Mo53 2.22, Mo56 2.28"}, "bader_charges_e": {"Co65": 0.21, "C78": -0.15}, "work_function_eV": 4.17, "d_band_centres_from_the_fermi_level_eV": {"Co65": -1.63}, "dipole_e_Å": 0.4}, {"state": "the path's start", "is": "a minimum", "energy_eV": 0.0, "lengths_Å": {"Co65–C78": 1.89}, "other_bonds_since_the_reactants": "Mo49–O79 parted"}, {"state": "the saddle", "is": "a saddle", "energy_eV": 0.3, "lengths_Å": {"Co65–C78": 2.62}, "imaginary_wavenumber_per_cm": 117, "stiff_vibrations_per_cm": [1464], "bonded_neighbours_Å": {"Co65": "C67 2.04, C66 2.08, C68 2.09, C70 2.11, C69 2.12, Mo56 2.37, Mo51 2.41, Mo52 2.81, Mo55 2.82", "C78": "O79 1.24, Mo52 1.98, Mo53 2.23"}, "bader_charges_e": {"Co65": 0.01, "C78": 0.18}, "work_function_eV": 4.33, "dipole_e_Å": 0.3, "other_bonds_since_the_reactants": "Mo49–O79 parted"}, {"state": "the path's end", "is": "a minimum", "energy_eV": 0.24, "lengths_Å": {"Co65–C78": 3.15}, "stiff_vibrations_per_cm": [1501], "bonded_neighbours_Å": {"Co65": "C67 2.06, C66 2.09, C70 2.10, C68 2.11, C69 2.12, Mo51 2.35, Mo56 2.37, Mo55 2.72, Mo52 2.84", "C78": "O79 1.24, Mo52 1.96, Mo53 2.24, Mo49 2.40"}, "bader_charges_e": {"Co65": -0.08, "C78": 0.18}, "work_function_eV": 4.38, "dipole_e_Å": 0.27, "other_bonds_since_the_reactants": "Mo49–C78 formed, and Mo49–O79 and Mo56–C78 parted"}]}, "structures": {"about": "Positions in Å of the reacting groups and the atoms that hold them, with the vacuum along +z. The slab is periodic in its plane, so two bonded atoms may be printed a cell apart. The minima and saddles are r²SCAN+rVV10's.", "the path's start": "Mo49 3.57 5.15 12.56; Mo52 4.52 2.56 12.64; Mo53 6.33 5.08 12.72; Mo56 7.39 2.55 12.56; Co65 6.27 1.54 14.50; C78 5.86 3.34 14.08; O79 6.02 4.45 14.73", "the saddle": "Mo49 3.57 5.15 12.58; Mo52 4.55 2.60 12.68; Mo53 6.38 5.12 12.68; Mo56 7.35 2.57 12.63; Co65 6.38 1.32 14.38; C78 5.37 3.72 14.09; O79 5.79 4.65 14.80", "the path's end": "Mo49 3.55 5.18 12.57; Mo52 4.59 2.60 12.72; Mo53 6.38 5.13 12.66; Mo56 7.35 2.56 12.65; Co65 6.44 1.18 14.35; C78 5.03 3.98 14.04; O79 5.38 4.94 14.75"}, "notes_on_the_results": {"doubts": ["The program warned of the electronic state or energy of the path's start (density in vacuum)."]}, "run_times": ["search for the lowest product with the learned potential PET-MAD and D3(BJ), 2 runs (79 atoms): 252 to 364 s each on 16 vCPUs (AMD EPYC).", "first guesses at the step's saddles with the learned potential PET-MAD and D3(BJ), 2 runs (79 atoms): 168 to 223 s each on 16 vCPUs (AMD EPYC).", "relaxations with a learned potential, and not DFT, 2 runs (79 atoms): 11 to 47 s each on one shared H100.", "checks of the proposed structures with the learned potential PET-MAD and D3(BJ), 3 runs (79 atoms): 24 to 73 s each on 8 vCPUs (AMD EPYC, Intel Xeon).", "r²SCAN+rVV10 relaxation in our DFT code, with the learned potential PET-MAD choosing the steps, 10 runs (64 to 79 atoms): 185 to 1,455 s each on 16 vCPUs (AMD EPYC, Intel Xeon).", "r²SCAN+rVV10 single point in our DFT code, with a search for lower electronic states, 13 runs (64 to 79 atoms): 570 to 1,954 s each on 16 vCPUs (AMD EPYC, Intel Xeon, Intel Xeon Platinum 8488C).", "r²SCAN+rVV10 relaxation of a molecule in our DFT code, with the learned potential PET-MAD choosing the steps, 2 runs (15 atoms): 43 to 126 s each on 8 vCPUs (AMD EPYC).", "r²SCAN+rVV10 single point of a molecule in our DFT code, with a search for lower electronic states (15 atoms): 55 s on 8 vCPUs (AMD EPYC).", "search for the step's paths with the learned potential PET-MAD and D3(BJ) (79 atoms): 2,438 s on 16 vCPUs (Intel Xeon).", "searches for saddles and their ends with a learned potential, and not DFT, 3 runs (79 atoms): 9 to 51 s each on one shared H100.", "r²SCAN+rVV10 search for saddles and their ends in our DFT code, with the learned potential PET-MAD choosing the steps (79 atoms): 3,250 s on 16 vCPUs (AMD EPYC).", "rev-vdW-DF2 single point in our DFT code, with a search for lower electronic states, 2 runs (79 atoms): 754 to 1,286 s each on 16 vCPUs (AMD EPYC 9755, Intel Xeon).", "RPBE single point in our DFT code, with a search for lower electronic states, 2 runs (79 atoms): 647 to 651 s each on 16 vCPUs (AMD EPYC, AMD EPYC 9755).", "r²SCAN+rVV10 single point in our DFT code, with a search for lower electronic states, 2 runs (79 atoms): 1,459 to 1,577 s each on 32 vCPUs (AMD EPYC, AMD EPYC 9755).", "rev-vdW-DF2 single points on 2 structures in our DFT code, with a search for lower electronic states (79 atoms): 647 s on 16 vCPUs (AMD EPYC).", "RPBE single points on 2 structures in our DFT code, with a search for lower electronic states (79 atoms): 850 s on 16 vCPUs (Intel Xeon).", "r²SCAN+rVV10 single points on 2 structures in our DFT code, with a search for lower electronic states (79 atoms): 2,940 s on 32 vCPUs (Intel Xeon).", "r²SCAN+rVV10 force constants by finite differences in our DFT code, 3 runs (79 atoms): 974 to 2,352 s each on 16 vCPUs (AMD EPYC, Intel Xeon)."]}